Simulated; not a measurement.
{"formula": "La2NiRh2Si3", "space_group": "Amm2", "property": "optical response and colour of a metal", "method": {"name": "r²SCAN", "program": "dft", "known_error": "In our tests on 21 metals, its reflectance near 633 nm missed the measured one by 4 percentage points in the median, but by 19 to 28 in copper, TiN and AuAl₂, and in an earlier test by 38 in VN."}, "notes": ["The spectrum is that of independent particles, without local fields or spin–orbit coupling. The free electrons' damping isn't calculated, but taken as 0.1 eV. The transitions between bands are smeared by 0.1 eV, and their lifetimes, which would smooth peaks and dips, are left out.", "A reflectance is a flat surface's at normal incidence, and the colour is that of its mirror reflection in daylight. They and ε are means over polarisations. The film is free-standing and has that mean ε, and the sunlight is AM1.5G. The sphere is far smaller than the wavelength, and a value for a range is a mean over photon energy.", "r²SCAN misplaces the f levels of La, so the transitions from or to them are unreliable.", "The lowest plasmon is taken as the first energy at which ε₁ rises through zero with an ε₂ under 2, or under 5 if that zero is sharp. The strongest peak of energy loss can lie far higher. Over 8 eV ε₁ often grazes zero, so the plasmon can be many eV wide, and another zero could have counted. Its energy hasn't been tested against measurement."], "values": {"unscreened_plasma_energy_of_free_electrons_eV": 3.16, "least_unscreened_plasma_energy_over_polarisations_eV": 2.73, "polarisation_of_plasmon_and_onset": "along c", "lowest_plasmon_eV": 14.79, "interband_onset_eV": null, "reflectance_percent": {"450 nm": 44, "550 nm": 46, "633 nm": 46, "650 nm": 47}, "permittivity_at_633_nm": {"ε1": 2.2, "ε2": 15}, "interband_ε2": {"0.5 eV": 66, "0.75 eV": 36, "1 eV": 31, "1.25 eV": 26, "1.5 eV": 19, "2 eV": 15, "3 eV": 12, "5 eV": 8.7}, "colour_CIELAB": {"L*": 74, "a*": 0, "b*": 2, "C*": 2}, "sunlight_absorbed_by_an_opaque_piece_percent": 47, "daylight_through_a_10_nm_film_percent": 31, "width_of_hyperbolic_range_eV": 0.0, "absorption_of_a_small_sphere_in_water_um2_per_um3": {"400 to 700 nm": 17, "700 to 1350 nm": 6.3}, "mean_interband_ε2_from_800_to_2500_nm": 33}, "structure": {"cell": {"a": 4.111, "b": 4.188, "c": 17.162}, "sites": [["La", "2a", 0, 0, 0], ["La", "2b", 0.5, 0, 0.2008], ["Ni", "2a", 0, 0, 0.6376], ["Rh", "2a", 0, 0, 0.3497], ["Rh", "2b", 0.5, 0, 0.8509], ["Si", "2a", 0, 0, 0.7758], ["Si", "2b", 0.5, 0, 0.4217], ["Si", "2b", 0.5, 0, 0.5678]], "relaxed_in": "r²SCAN", "starting_structure": "a guess, made by putting other elements into another crystal's structure, and relaxing or resizing it with learned potentials"}, "ground_state": {"method": "r²SCAN", "program": "dft", "energy_above_hull_meV_per_atom": 3, "magnetic_order": "none"}, "notes_on_the_results": {"notes": ["The free electrons' plasma energy is 3.16 eV (3.2 along a, 2.7 along b and 3.5 along c). The plasmon is given for light polarised along c, where the crystal conducts best. That polarisation's ε₁ first rises through zero at 0.28 eV, but with an ε₂ of 148 that is too damped to count as a plasmon. The lowest zero that is sharp, or has little loss, is the plasmon at 14.79 eV.", "Up to 8 eV, the mean ε₂ of the transitions between bands has a local peak of 73 at 0.4 eV. For light polarised along c, the ε₂ of the transitions between bands is already over 1 at 0.3 eV, the lowest energy that is looked at, so no onset is given. A clear window, in which it stays under 1 just above the plasmon, is looked for only where the plasmon lies under 5 eV.", "At 633 nm, by axis, ε is 3.7 + 13i along a, 3.5 + 20i along b and −0.77 + 11i along c. Depending on the polarisation, it reflects 42% along a, 51% along b and 45% along c, a contrast of 9 points.", "The absorption of a small sphere of it in water has no strong, clear peak between 0.5 and 5 eV, but rises to 51 μm² per μm³ by 5 eV. The sphere's plasmon needs ε₁ near −3.5 and a small ε₂.", "From 0.3 eV, the lowest energy that is looked at, to 1.98 eV, ε₁ is negative for one polarisation and positive for another, and that is the widest of several such stretches. But to count as hyperbolic it has to be larger in size than ε₂ in both, and no such range is 0.05 eV wide. Within that stretch it comes nearest at 1.04 eV, where ε is 5.5 + 39i along a, 9.2 + 26i along b and −15 + 29i along c."]}, "run_times": {"this_property": ["r²SCAN single point with independent-particle optics (8 atoms, 432 k-points, 216-point k-mesh for the optics, 127 bands, k·p interpolation between the k-points): 1.8 min on 4 vCPUs (AMD EPYC)."]}}